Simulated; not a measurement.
{"formula": "CeInSiS4", "space_group": "P-1", "property": "altermagnetism and spin splitting", "method": {"name": "r²SCAN+rVV10", "program": "dft", "known_error": "Its classing of a given order agreed with a second analysis for all 137 antiferromagnets in our tests, so it is as sure as the calculated order and structure."}, "notes": ["These values belong to the calculated collinear order, which may well not be the real one, and another order would have others.", "The remaining notes are on the crystal's structure and ground state.", "r²SCAN leaves the 4f electron of trivalent Ce at the Fermi level, which can make an insulator a metal. A partly filled 4f shell has several states in r²SCAN, and a calculation can end in one that is up to 0.1 eV per atom above the lowest.", "r²SCAN+rVV10 can choose the wrong magnetic order, or give one to a crystal that really has none."], "caution": "The crystal's structure or ground state is in some doubt; see the notes after the results.", "values": {"is_altermagnet": false, "largest_spin_moment_within_a_sphere_μB": 0.99}, "structure": {"cell": {"a": 6.535, "b": 6.541, "c": 8.531, "alpha": 89.21, "beta": 72.13, "gamma": 87.65}, "sites": [["Ce", "2i", 0.2369, 0.2318, 0.445], ["In", "2i", 0.2651, 0.257, 0.9286], ["Si", "2i", 0.212, 0.7503, 0.6902], ["S", "2i", 0.0071, 0.499, 0.7233], ["S", "2i", 0.0067, 0.9932, 0.263], ["S", "2i", 0.3958, 0.7646, 0.4351], ["S", "2i", 0.4062, 0.7365, 0.8458]], "relaxed_in": "r²SCAN+rVV10", "starting_structure": "a calculated one from the Alexandria database"}, "ground_state": {"method": "r²SCAN+rVV10", "program": "dft", "energy_above_hull_meV_per_atom": 41, "magnetic_order": "antiferromagnetic"}, "notes_on_the_results": {"notes": ["In the calculated order, spins are parallel out to 4.31 Å, and opposed in all of the Ce–Ce pairs at 4.49 Å and in all at 4.79 Å. The real crystal's pattern can be another.", "It isn't an altermagnet, since a translation takes one spin's atoms to the other's, which makes the two spins' bands the same at every k-point. None of the orders that were searched is one.", "The remaining notes are on the crystal's structure and ground state.", "The crystal's relaxation began in space group P2_1/m with 14 atoms in the primitive cell, and didn't keep that symmetry.", "Beside the open 4f shell of trivalent Ce, the gap in r²SCAN+rVV10 usually opens at the 4f levels, and one of this size was typically a third of HSE06's in our tests."]}}